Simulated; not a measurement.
{"formula": "MgPt2Al5", "space_group": "Immm", "property": "orbital make-up of the electronic states", "method": {"name": "r²SCAN, with Löwdin's projections of the states", "program": "our DFT code", "known_error": "In our tests on 61 crystals, our DFT code and VASP agreed within 0.05 eV on a centre and 1 point on a share nine times in ten, but another choice of orbitals often changes a share by 10 to 60% of itself, and typically moves a centre by 0.1 eV, or by 0.3 for an early metal's d and 0.7 for a metal's p."}, "notes": ["Our DFT code projects the states on free atoms' orbitals, made orthogonal by Löwdin's method, and our own script averages over energy, so counts and shares are approximate.", "A shell's centre is the mean energy of the middle 80% of its filled states, over all its element's atoms, and its marks are the means around their 10% and 90% points. Its count includes its share of the bonds, so a formally empty shell has one too.", "Energies are from the Fermi level, and states are counted down to −12 eV, or −17 for Al 3p. A shell may have gaps between its marks, so its centre is a mean and needn't be a level. Weight in a distant band can pull a mark far out, and the centre too.", "Densities of states are of both spins, and are converged to about 5%, except beside narrow peaks and in dips. Those at the Fermi level are averaged over about 0.1 eV, so beside a steep edge they take in its tail.", "The rest of the states lies in shells that aren't named, such as most elements' outer s, or in no orbital, as between the atoms. Most metals' empty p shells aren't projected on, so their neighbours' counts and shares take in part of that weight.", "These states are calculated without spin–orbit coupling, which would split Pt 5d."], "values": {"filled_shells": {"Pt 5d": {"electrons_per_atom": 9.1, "centre_eV": -4.54, "lower_mark_eV": -6.0, "upper_mark_eV": -2.6}, "Al 3p": {"electrons_per_atom": 2.3, "centre_eV": -4.13, "lower_mark_eV": -8.4, "upper_mark_eV": -0.8}}, "states_at_the_fermi_level_per_eV_per_atom": 0.33, "mean_states_per_eV_per_atom_in_ranges_from_the_fermi_level": {"−1.5 to 0 eV": 0.34, "−0.3 to 0 eV": 0.31, "0 to 0.3 eV": 0.33, "0 to 1.5 eV": 0.28}, "shares_at_the_fermi_level_percent": {"Al 3p": 57, "Pt 5d": 13, "the rest": 30}, "states_at_the_fermi_level_per_eV_per_atom_of_its_element": {"Pt 5d": 0.17, "Al 3p": 0.3}}, "structure": {"cell": {"a": 3.746, "b": 7.874, "c": 9.282}, "sites": [["Mg", "2a", 0, 0, 0], ["Pt", "4j", 0.5, 0, 0.2357], ["Al", "2d", 0.5, 0, 0.5], ["Al", "8l", 0, 0.1893, 0.3466]], "relaxed_in": "r²SCAN", "starting_structure": "a calculated one from the Alexandria database"}, "ground_state": {"method": "r²SCAN", "program": "our DFT code", "energy_above_hull_meV_per_atom": 89, "magnetic_order": "none"}, "notes_on_the_results": {"notes": ["Within 1.5 eV of the Fermi level the density of states, per eV and atom and averaged over about 0.1 eV, is highest (0.39) at the lower end of that range. Within 1.5 eV of the Fermi level it is lowest (0.23) at +1.05 eV."]}, "run_times": {"this_property": ["Our DFT code, r²SCAN single point with density of states (8 atoms, 11×11×11 k-mesh, 19×19×19 k-mesh for the density of states): 32 s on 16 vCPUs (AMD EPYC)."]}}